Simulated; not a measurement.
{"step": "CH3CH(CH3)NH2* → CH3CH(CH3)NH* + H*", "face": "NiSi(010)", "about": "Part of a network of reactions for the thermal atomic layer deposition of NiSi on itself. The slab was cut from the crystal at rev-vdW-DF2's lattice (a = 5.156, b = 3.364, c = 5.600 Å), and is 6.7 Å thick, with its lowest 40% of atoms held and Ni and Si outermost. In rev-vdW-DF2 its surface energy is 16% above that of the lowest face that was tried, (111), at chemical potentials midway between those of the film's equilibria with its two neighbouring solids. In rev-vdW-DF2's tests of this slab with Cl, CO and an adatom, a finer k-mesh than the energies' moved an energy of adsorption by up to 0.01 eV (0.9%), a wider cell (where the site was the same) by 0.05 eV (3.9%), and more held layers by 0.03 eV (2.3%), where the percentages are of those energies' mean size. Large adsorbates in the wide cell also shift the top atoms sideways, by up to 0.5 Å, which those tests don't cover. ", "method": "Plane-wave PAW DFT in our DFT code. rev-vdW-DF2 made the structures and vibrations, from starts that learned potentials proposed, and r²SCAN+rVV10, optB88-vdW and RPBE are single points on those structures. optB88-vdW is close kin to rev-vdW-DF2, so their agreement shows little, and RPBE has no dispersion, so it binds large fragments too weakly. A star marks what is adsorbed. Each fragment is alone in its cell on a clean face, where a film that grows is crowded and rough. Energies are electronic, with no zero-point energy unless they say so. The slab is Ni40Si40, with its lowest 32 atoms held, in a cell of 1.16 nm² by 25 Å, with a dipole correction. Its k-mesh is 2×2 shifted for structures and 3×3 shifted for energies, which are extrapolated from a Gaussian smearing of 0.2 eV. Each energy had a search for lower electronic states. rev-vdW-DF2's also tested for a magnet, and the other methods have spin only where it found one. Wavenumbers are with the slab held still, so by the reduced mass the stretch of a bond to one of its atoms is too low, by up to about half where that atom is much the lighter. Reactants and products are each at their lowest found, and apart, from runs that aren't among those timed here. Free molecules and solids were relaxed in rev-vdW-DF2 too, in cells and meshes of their own, and each method has one cutoff for them and the slab. Atoms count as bonded within 1.22 times the sum of their covalent radii plus 0.1 Å, and hollows of different stacking aren't told apart.", "search": "The learned potential PET-MAD began 18 scans and 40 guesses with the bonds half made, and refined the lowest, which it also tried at 24 other places. Another learned potential climbed from 32 copies of the lowest tops. DFT tried 4 of the lowest paths, and a lower one may exist. Moves between sites and conformers are taken to be faster than the step. One calculator jumped between all these structures, which is the likely cause of any warning on its trajectory's energy.", "known_errors": ["Against 15 barriers of small molecules on Ru, Rh, Ir and NiAl, derived from measurements (three are those of functionals that match molecular beams, one of them RPBE), the mean absolute error was 0.41 eV (46% of the mean size) in rev-vdW-DF2, 0.50 (55%) in r²SCAN+rVV10, 0.35 (39%) in optB88-vdW and 0.16 (18%) in RPBE. On average rev-vdW-DF2 put the 7 from the gas 0.56 eV (77%) too low, the 5 splittings on the surface 0.29 eV (31%) too low and the 3 recombinations 0.28 eV (22%) too high. In rev-vdW-DF2, 29 differences between them of over 0.2 eV (0.87 on average) were 58% off, and 86% had the right sign. So rev-vdW-DF2 missed our pass mark (0.2 eV and 25%, with differences under 50% off and 85% right in sign). RPBE met it. Trends between faces are barely tested. No measured case had a halogen, a precursor or a large ligand, or was on Mo or a silicide.", "A random 162 steps were searched again on PET-MAD alone, about three times as hard and from another seed. In rev-vdW-DF2 its top was over 0.1 eV lower (about 14% of a typical barrier) in 24, and that much higher in 11. Only 10 of the lower ones were converged saddles that lead to the products, and those were at most 0.5 eV lower.", "As a test of the program alone, VASP made r²SCAN+rVV10 single points on the same structures for 1099 steps of smaller fragments without spin. Its barriers differed from our DFT code's by a mean 0.004 eV (0.6% of their mean size), and by at most 0.03."], "outcome": "The top is a saddle that was converged on DFT's forces, with a negative curvature along its mode. DFT relaxations from its two sides gave the structures before and after it. Those could stop at 0.05 eV/Å, so either may be a shelf and no true minimum.", "top_above_the_reactants_eV": {"rev-vdW-DF2": 0.68, "r²SCAN+rVV10": 0.7, "optB88-vdW": 0.67, "RPBE": 0.71, "range": "0.04 eV, 6% of their mean size (0.03 eV without RPBE)"}, "top_above_the_free_molecule_eV": {"rev-vdW-DF2": -0.86, "r²SCAN+rVV10": -1.07, "optB88-vdW": -0.89, "RPBE": 0.04, "range": "1.11 eV, 155% of their mean size (0.21 eV without RPBE)", "signs": "differ, but only by RPBE's"}, "reaction_energy_eV": {"rev-vdW-DF2": -0.31, "r²SCAN+rVV10": -0.39, "optB88-vdW": -0.35, "RPBE": -0.13, "range": "0.26 eV, 88% of their mean size (0.08 eV without RPBE)", "signs": "agree"}, "rates": {"about": "By transition-state theory, at kT/h over the highest in free energy of the top and the two sides, with no tunnelling, diffusion or count of equivalent paths. Where two fragments meet, a constant is per site, and is to be multiplied by both coverages. The adsorbate's atoms vibrate harmonically on a rigid slab, with imaginary modes and those under 50 cm⁻¹ raised to that, which understates the entropy of what is loosely bound.", "°C": [200, 300, 400], "forward": {"rev-vdW-DF2_zero_point_change_to_the_top_eV": -0.2, "rev-vdW-DF2_prefactor_over_the_top_at_300_°C_per_s": "3.5e+12", "log10_rate_constant_per_s": {"rev-vdW-DF2": [7.4, 8.3, 9.0], "r²SCAN+rVV10": [7.2, 8.2, 8.9], "optB88-vdW": [7.5, 8.4, 9.1], "RPBE": [7.1, 8.1, 8.8], "range": [0.4, 0.3, 0.3], "range_without_RPBE": [0.3, 0.2, 0.2]}}, "backward": {"rev-vdW-DF2_zero_point_change_to_the_top_eV": -0.06, "rev-vdW-DF2_prefactor_over_the_top_at_300_°C_per_s": "1.2e+13", "log10_rate_constant_per_s": {"rev-vdW-DF2": [3.1, 4.9, 6.1], "r²SCAN+rVV10": [2.0, 4.0, 5.4], "optB88-vdW": [2.8, 4.6, 5.9], "RPBE": [4.7, 6.2, 7.3], "range": [2.7, 2.2, 1.9], "range_without_RPBE": [1.1, 0.9, 0.7]}}, "from_the_gas": {"about": "Of an ideal gas that is trapped at every collision, and then either leaves or takes this step, on 15 sites a nm².", "collisions_per_site_and_s_at_10_Pa": [11000.0, 9500.0, 8800.0], "log10_chance_per_collision": {"rev-vdW-DF2": [0.0, 0.0, 0.0], "r²SCAN+rVV10": [0.0, 0.0, 0.0], "optB88-vdW": [0.0, 0.0, 0.0], "RPBE": [-3.9, -3.9, -3.9], "range": [3.9, 3.9, 3.9], "range_without_RPBE": [0.0, 0.0, 0.0]}}}, "in_rev-vdW-DF2": {"apart": {"CH3CH(CH3)NH2*": "N to 1 Si", "CH3CH(CH3)NH*": "N to 2 Si", "H*": "H to 1 Si"}, "along_the_path": {"before": {"eV_against_the_top_on_the_structures_mesh": -0.66, "parting_N11–H13_Å": 1.04, "bonded": "N to 1 Si"}, "top": {"eV_against_the_top_on_the_structures_mesh": 0.0, "parting_N11–H13_Å": 1.49, "bonded": "N to 1 Si; H to 1 Si"}, "after": {"eV_against_the_top_on_the_structures_mesh": -0.7, "parting_N11–H13_Å": 2.95, "bonded": "N to 1 Si; H to 1 Si"}}, "at_the_top": {"bonds_to_the_slab_Å": {"N11–Si(s)": [1.82], "H13–Si(s)": [1.7]}, "own_bonds_Å": {"C1–C5": 1.53, "C5–C7": 1.53, "C5–N11": 1.49}, "bader_charge_e": -0.63, "bader_charges_e": {"C1": 0.02, "C5": 0.33, "C7": 0.01, "N11": -1.3}, "work_function_eV": {"clean": 5.01, "with_it": 4.3}, "largest_move_of_a_slab_atom_Å": 0.15, "wavenumbers_cm-1": "1207i 37 63 75 187 196 237 253 319 400 442 609 692 822 905 929 929 1013 1079 1111 1136 1192 1248 1302 1349 1349 1370 1422 1430 1445 1448 2893 2912 2938 2977 3001 3006 3022 3287", "structure_Å": "C1 0.00 0.00 3.88; H2 -0.18 -1.01 3.48; H3 0.68 -0.08 4.75; H4 -0.96 0.40 4.25; C5 0.60 0.91 2.82; H6 1.54 0.46 2.44; C7 0.91 2.31 3.36; H8 1.38 2.94 2.58; H9 1.59 2.25 4.22; H10 -0.01 2.82 3.69; N11 -0.30 0.98 1.65; H12 -1.19 1.46 1.89; H13 -0.94 -0.33 1.32; Si(s) 0.35 1.47 0.03; Si(s) -1.80 -1.11 0.07"}}, "notes": ["No barrier was sought between the gas and its adsorbed state."], "run_times": ["a search for a fragment's poses with the learned potential PET-MAD (93 atoms): 954 s on 16 vCPUs (Intel Xeon).", "a search for a step's saddles with the learned potential PET-MAD (93 atoms): 782 s on 16 vCPUs (Intel Xeon).", "rev-vdW-DF2 search for a saddle and its ends in our DFT code, with the learned potential PET-MAD choosing the steps, 2 runs (93 atoms): 647 to 693 s each on 16 vCPUs (AMD EPYC, Intel Xeon).", "rev-vdW-DF2 relaxation of a slab in our DFT code (80 atoms): 40 s on 16 vCPUs (Intel Xeon).", "rev-vdW-DF2 single point on a slab in our DFT code, with a search for lower electronic states, 3 runs (80 to 93 atoms): 38 to 545 s each on 16 vCPUs (AMD EPYC, Intel Xeon).", "r²SCAN+rVV10 single point on a slab in our DFT code, with a search for lower electronic states, 2 runs (80 to 93 atoms): 477 to 587 s each on 16 vCPUs (Intel Xeon).", "optB88-vdW single point on a slab in our DFT code, with a search for lower electronic states, 2 runs (80 to 93 atoms): 35 to 74 s each on 16 vCPUs (AMD EPYC).", "RPBE single point on a slab in our DFT code, with a search for lower electronic states, 2 runs (80 to 93 atoms): 28 to 152 s each on 16 vCPUs (AMD EPYC, Intel Xeon).", "searches for saddles and their ends with a learned potential, and not DFT (93 atoms): 16 s on one shared H100.", "rev-vdW-DF2 force constants of an adsorbate by finite differences in our DFT code, 3 runs (93 atoms): 791 to 1,685 s each on 16 vCPUs (Intel Xeon)."]}